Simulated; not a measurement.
{"formula": "Ca5AgAu4", "space_group": "P4/mmm", "property": "Mössbauer parameters", "of": {"nucleus": "197Au"}, "method": {"name": "r²SCAN", "program": "dft", "known_error": "In our tests on ten salts, and no alloy, its splittings missed the measured ones by 0.4 mm/s on average, and by as much where they were small."}, "notes": ["The parameters are for atoms at rest. They are calculated with harder PAW data than usual. Velocities are for the γ ray of 77.3 keV. The splitting has the sign of eQVzz, for the ground level's tabulated quadrupole moment Q of +547 mb (Stone, IAEA, INDC(NDS)-0833, 2021). A site's number counts its element's sites in the structure's order.", "Spin–orbit coupling is left out, which can move the gradients at and beside Au. In our tests it moved some heavy elements' by next to nothing, and Bi's in Bi₂Se₃ by over half.", "The line was fitted to shifts from −1.47 to +2.45 mm/s, so one outside that range may be further off."], "caution": "Some of these results are doubtful; see the notes after them.", "values": {"sites": {"Au1": {"isomer_shift_mm_per_s": null}, "Au2": {"isomer_shift_mm_per_s": null}}}, "structure": {"cell": {"a": 3.623, "c": 18.111}, "sites": [["Ca", "1a", 0, 0, 0], ["Ca", "2g", 0, 0, 0.1982], ["Ca", "2g", 0, 0, 0.3945], ["Ag", "1d", 0.5, 0.5, 0.5], ["Au", "2h", 0.5, 0.5, 0.0992], ["Au", "2h", 0.5, 0.5, 0.2986]], "relaxed_in": "r²SCAN", "starting_structure": "a calculated one from the Alexandria database"}, "ground_state": {"method": "r²SCAN", "program": "dft", "energy_above_hull_meV_per_atom": 36, "magnetic_order": "none"}, "notes_on_the_results": {"notes": ["At Au1 the isomer shift comes out as +6.50 mm/s.", "At Au1 the calculation gives a quadrupole splitting of +0.02 mm/s, from Vzz = +0.158 along c and η = 0 (a coarser mesh of k-points changes it by 0.06 mm/s), with Vzz in 10²¹ V/m². The mesh changes the quadrupole splitting by more than its size, so it isn't given as a value.", "At Au2 the isomer shift comes out as +6.57 mm/s.", "At Au2 the calculation gives a quadrupole splitting of 0.00 mm/s, from Vzz = +0.037 along c and η = 0 (a coarser mesh of k-points changes it by 0.05 mm/s), with Vzz in 10²¹ V/m². The mesh changes the quadrupole splitting by more than its size, so it isn't given as a value.", "By Löwdin's projections, Au1's d orbitals hold 9.71 electrons, and dxy + dx²−y² − (dxz + dyz)/2 − dz² is 0.00, with z along the axis of Vzz; Au2's d orbitals hold 9.70 electrons, and dxy + dx²−y² − (dxz + dyz)/2 − dz² is 0.00, with z along the axis of Vzz. These counts move charge from anions to cations, so they compare only between sites with like neighbours, and to about 0.03 electron. A positive imbalance makes Vzz more positive, but uneven p orbitals, which aren't counted, often outweigh it.", "The isomer shift is against a source in Pt, from the density at the nucleus by a straight line that is fitted to the measured shifts of 12 sites. It misses those by nearly a fifth of their range, so the shift isn't given as a value."]}, "run_times": {"this_property": ["r²SCAN single point with electric field gradients, 2 runs (10 atoms, 800 eV cutoff): 36 s (1,734 k-points) and 37 s (784 k-points) on 16 vCPUs (AMD EPYC).", "r²SCAN single point (10 atoms, 392 k-points): 38 s on 4 vCPUs (AMD EPYC).", "Together these used 22 vCPU-minutes."]}}